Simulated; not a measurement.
{"formula": "Ti6SnSb", "space_group": "Pm-3", "property": "plasma frequency and Fermi velocity", "method": {"name": "r²SCAN", "program": "The DFT code and BoltzTraP2 26.3.1", "known_error": "In our tests on 28 metals, its plasma frequencies missed the measured ones by 13% in the median and were mostly too high, most of all in the magnets Fe and FeSn, at 1.7 and 2.6 times the measured."}, "notes": ["BoltzTraP2 interpolated the bands from 589 irreducible k-points. The sums over the Fermi surface are at 300 K, without spin–orbit coupling. The plasma frequency is Drude's, unscreened. All electrons are taken to have one mean free path λ, which isn't calculated. Correlations that make electrons heavier are left out.", "These are the figures of the magnetic order that is given, and can change much with that order.", "The remaining notes are on the crystal's structure and ground state.", "r²SCAN can give a metal moments that are too large, or that the real one lacks, and can choose the wrong order."], "values": {"plasma_frequency_eV": 2.74, "rms_fermi_velocity_1e5_m_per_s": 2.17, "resistivity_times_mean_free_path_1e-16_ohm_m2": 16.6, "spin_polarisation_of_current_percent": 19}, "structure": {"cell": {"a": 5.25}, "sites": [["Ti", "6f", 0.2489, 0, 0.5], ["Sn", "1a", 0, 0, 0], ["Sb", "1b", 0.5, 0.5, 0.5]], "relaxed_in": "r²SCAN", "starting_structure": "a calculated one from the Open Quantum Materials Database"}, "ground_state": {"method": "r²SCAN", "program": "dft", "energy_above_hull_meV_per_atom": 4, "magnetic_order": "ferromagnetic"}, "notes_on_the_results": {"notes": ["The mean plasma frequency is 2.11 eV for the majority spin and 1.74 eV for the minority spin, which add in squares. In these sums the two spins have 0.28 and 0.82 states per eV and atom, with root-mean-square velocities of 3.34 and 1.59 × 10⁵ m/s. With one relaxation time, the current's spin polarisation is 19%, in favour of the majority spin."]}, "run_times": {"this_property": ["r²SCAN single point with band energies, 5 runs (8 atoms, 864 k-points, spin-polarised): from 13 s (bands at 38 k-points) to 30 s (bands at 320 k-points) on 16 vCPUs (AMD EPYC), summing to 1.7 min.", "BoltzTraP2, band interpolation and Boltzmann transport, 4 runs (8 atoms, 17 bands): from 5 s (38 irreducible k-points) to 9 s (589 irreducible k-points) on 4 vCPUs (AMD EPYC), summing to 24 s.", "r²SCAN single point with band energies, 2 runs (8 atoms, 864 k-points, spin-polarised): 25 s (bands at 589 k-points) and 30 s (bands at 320 k-points) on 16 vCPUs (AMD EPYC).", "Together these used 43 vCPU-minutes."]}}